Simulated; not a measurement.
{"formula": "CaTiO3", "space_group": "I4/mcm", "property": "Seebeck coefficient against doping and temperature", "of": {"carriers": "holes"}, "method": {"name": "Boltzmann equation at a constant relaxation time, on r²SCAN's bands with spin–orbit coupling", "program": "The DFT code and BoltzTraP2 26.3.1"}, "notes": ["BoltzTraP2 interpolated the bands from 250 k-points that symmetry leaves distinct, and misses further points near the edges by about 1 meV.", "Each mass is that of one parabolic band with as many holes and the same conductivity or Seebeck coefficient.", "The values without an axis are for grains of all orientations side by side.", "While one sign of carrier conducts, the coefficient depends on how the relaxation time changes with energy, and not on its length. The second set of values has scattering in proportion to the density of states, which in doped crystals missed measurements by more, nearly always falling short, and sometimes had the wrong sign.", "Doping only moves the Fermi level in the static crystal's bands, which is crude at 10²¹ per cm³. Phonon drag and polarons are left out, and whether the crystal can be so doped or so heated isn't calculated.", "The remaining notes are on the crystal's structure and ground state.", "The gap in r²SCAN is typically 20 to 30% too narrow, by our tests."], "caution": "Some of these results are doubtful; see the notes after them.", "structure": {"cell": {"a": 5.362, "c": 7.778}, "sites": [["Ca", "4b", 0, 0.5, 0.25], ["Ti", "4c", 0, 0, 0], ["O", "4a", 0, 0, 0.25], ["O", "8h", 0.1914, 0.6914, 0]], "relaxed_in": "r²SCAN", "starting_structure": "a calculated one from the Materials Project"}, "values": {"net_doping_per_cm3": [1e+18, 1e+19, 1e+20, 1e+21], "seebeck_coefficient_microvolt_per_K": {"300 K": [736, 538, 341, 154], "600 K": [817, 619, 421, 227], "900 K": [862, 664, 466, 270]}, "seebeck_coefficient_with_scattering_by_density_of_states_microvolt_per_K": {"300 K": [703, 504, 308, 128], "600 K": [784, 585, 387, 195], "900 K": [824, 625, 427, 231]}, "seebeck_coefficient_by_axis_microvolt_per_K": {"a": {"300 K": [740, 542, 345, 159], "600 K": [832, 634, 436, 243], "900 K": [882, 684, 486, 290]}, "c": {"300 K": [733, 535, 337, 149], "600 K": [804, 606, 407, 212], "900 K": [842, 644, 445, 248]}}, "conductivity_over_relaxation_time_1e18_per_ohm_m_s": {"300 K": [0.013, 0.13, 1.3, 13], "600 K": [0.012, 0.12, 1.2, 12], "900 K": [0.011, 0.11, 1.1, 11]}, "conductivity_over_relaxation_time_by_axis_1e18_per_ohm_m_s": {"a": {"300 K": [0.0088, 0.088, 0.88, 8.5], "600 K": [0.0088, 0.088, 0.89, 8.9], "900 K": [0.0089, 0.089, 0.89, 8.9]}, "c": {"300 K": [0.022, 0.22, 2.2, 21], "600 K": [0.02, 0.2, 2.0, 19], "900 K": [0.017, 0.17, 1.7, 16]}}, "fermi_level_below_the_valence_band_top_eV": {"300 K": [-0.16, -0.1, -0.04, 0.04], "600 K": [-0.37, -0.25, -0.13, 0.0], "900 K": [-0.61, -0.43, -0.25, -0.06]}, "conductivity_mass_in_electron_masses": {"300 K": [2.1, 2.1, 2.1, 2.2], "600 K": [2.3, 2.3, 2.3, 2.3], "900 K": [2.5, 2.5, 2.5, 2.5]}, "seebeck_mass_in_electron_masses": {"300 K": [6.6, 6.6, 6.5, 6.3], "600 K": [6.1, 6.1, 6.1, 6.0], "900 K": [5.8, 5.8, 5.8, 5.7]}, "highest_power_factor_over_relaxation_time_1e10_W_per_m_K2_s": {"300 K": 30, "600 K": 63, "900 K": 82}, "doping_at_that_power_factor_per_cm3": {"300 K": 1e+21, "600 K": 1e+21, "900 K": 1e+21}, "seebeck_coefficient_at_that_power_factor_microvolt_per_K": {"300 K": 154, "600 K": 227, "900 K": 270}, "gap_of_these_bands_eV": 2.73}, "ground_state": {"method": "r²SCAN", "program": "dft", "energy_above_hull_meV_per_atom": 18, "magnetic_order": "none"}, "notes_on_the_results": {"notes": ["The bands have a gap of 2.73 eV, against a gap of 2.74 eV without spin–orbit coupling.", "Within 0.3 eV of their top, the valence bands have maxima at the zone-boundary point k = (0.5, 0.5, 0) (2 valleys), at a point near k = (0, 0, 0.15) (2 valleys, 0.04 eV lower), at a point near k = (0, 0, 0.15) (2 valleys, 0.06 eV lower) and at Γ (one valley, 0.28 eV lower). Here k is in the reciprocal axes of the conventional cell. Valleys with a barrier of under 15 meV between them count as one.", "The highest power factor is sought among the dopings of 10¹⁷ to 10²¹ per cm³ that give the coefficient the carriers' own sign, and leave the Fermi level within 0.5 eV of the gap. At 300, 600 and 900 K it is still rising at one of those limits.", "The remaining notes are on the crystal's structure and ground state.", "The crystal lies 18 meV per atom above another structure of this formula, a measured one (COD 1567488) in space group Pnma."], "on_the_method": {"known_error": "In our only tests with gaps over 1 eV in r²SCAN, on three oxides and TiCoSb, whose gaps reach 2.2 eV, it fell short of all 14 measured coefficients, typically by a third."}}, "run_times": {"this_property": ["r²SCAN+SOC single point with band energies, 3 runs (10 atoms, 75 k-points): from 5 s (bands at 40 k-points) to 12 s (bands at 124 k-points) on 16 vCPUs (AMD EPYC), summing to 29 s.", "BoltzTraP2, band interpolation and Boltzmann transport (10 atoms, 12 bands, 250 irreducible k-points): 11 s on 4 vCPUs (AMD EPYC).", "BoltzTraP2, band interpolation and search for valleys (10 atoms, 12 bands, 250 irreducible k-points): 3 s on 4 vCPUs (AMD EPYC).", "Together these used 8.7 vCPU-minutes."]}}